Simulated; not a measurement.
{"series": "Exchange of hydroxide, oxide or water for C₂H₅NO₂, to give Zr(IV) with 1 × glycinate, at a net charge of q", "what_changes": "the net charge q, by protons", "about": "These values are gathered from the members' own records, and the series may have further members that aren't given here. A pair of members is compared in the methods that have both. The methods disagree on it if two put it in opposite orders, each by more than any stated margin, and it's otherwise too close to tell if one is within that margin. Signs are counted likewise. A percentage is null where the mean size is within the margin. Agreement between methods doesn't show that they're right.", "quantities": [{"quantity": "log₁₀ K of exchange, with 12 outer waters", "methods_and_checks": ["Single points in def2-TZVPD and SMD water, with any CCSD(T) in a local approximation (DLPNO) and near its basis limit, on B3LYP-D4's structures and vibrations of the lowest forms that a learned potential proposed, at 25 °C. Any CCSD(T) has ωB97M-V's outer waters. All methods share their arrangements, which scatter by about 6 kJ/mol a solute, so small differences between members may be chance. We found too few measured constants of this sort to check it. As a rough guide, this is the check of our binding constants. Against 553 binding constants that were measured, or follow from measured constants, ωB97M-V's values with 12 outer waters were 2.5 powers of ten off on average (50% of their mean size), with a mean error of +1.8."], "members": [{"member": "q = +2", "note": "[Zr(OH)₂(H₂O)₆]²⁺ + C₂H₅NO₂ ⇌ [Zr(C₂H₅NO₂)(OH)₂(H₂O)₄]²⁺ + 2 H₂O.", "ωB97M-V": 0.6, "PBE0-D3(BJ)": 1.2, "r²SCAN-D4": 0.4, "CCSD(T)": 1.3}, {"member": "q = 0", "note": "[Zr(OH)₄(H₂O)₂] + C₂H₅NO₂ ⇌ [Zr(C₂H₄NO₂)(OH)₃(H₂O)] + 2 H₂O.", "ωB97M-V": 1.4, "PBE0-D3(BJ)": 1.9, "r²SCAN-D4": -0.4, "CCSD(T)": 1.9}], "agreement": {"margin": 0.5, "all methods": {"on_each_member's_sign": {"agree": 0, "disagree": 0, "too_close_to_tell": 2}, "on_each_pair's_order": {"agree": 0, "disagree": 1}}, "PBE0-D3(BJ) against ωB97M-V": {"on_each_member's_sign": {"agree": 2, "disagree": 0}, "on_each_pair's_order": {"agree": 1, "disagree": 0}, "mean_difference": 0.55, "mean_absolute_difference_as_percent_of_the_mean_size": 55.0, "mean_absolute_difference_in_changes_between_members_as_percent_of_their_mean_size": 12.5}, "r²SCAN-D4 against ωB97M-V": {"on_each_member's_sign": {"agree": 0, "disagree": 0, "too_close_to_tell": 2}, "on_each_pair's_order": {"agree": 0, "disagree": 1}, "mean_difference": -1.0, "mean_absolute_difference_as_percent_of_the_mean_size": 100.0, "mean_absolute_difference_in_changes_between_members_as_percent_of_their_mean_size": 200.0}, "CCSD(T) against ωB97M-V": {"on_each_member's_sign": {"agree": 2, "disagree": 0}, "on_each_pair's_order": {"agree": 1, "disagree": 0}, "mean_difference": 0.6, "mean_absolute_difference_as_percent_of_the_mean_size": 60.0, "mean_absolute_difference_in_changes_between_members_as_percent_of_their_mean_size": 25.0}}}, {"quantity": "log₁₀ K of exchange, with no outer waters", "methods_and_checks": ["Single points in def2-TZVPD and SMD water, with any CCSD(T) in a local approximation (DLPNO) and near its basis limit, on B3LYP-D4's structures and vibrations of the lowest forms that a learned potential proposed, at 25 °C. Each species' form was chosen by ωB97M-V, allowing for outer waters, and so needn't be its lowest without them, or in another method. We found too few measured constants of this sort to check it. As a rough guide, this is the check of our binding constants. Against 553 binding constants that were measured, or follow from measured constants, ωB97M-V's values with no outer waters were 9.3 powers of ten off on average (185% of their mean size), with a mean error of +9.3."], "members": [{"member": "q = +2", "note": "[Zr(OH)₂(H₂O)₆]²⁺ + C₂H₅NO₂ ⇌ [Zr(C₂H₅NO₂)(OH)₂(H₂O)₄]²⁺ + 2 H₂O.", "ωB97M-V": 6.9, "PBE0-D3(BJ)": 6.7, "r²SCAN-D4": 6.6, "LC-ωPBE-D3(BJ)": 7.3, "CCSD(T)": 7.6}, {"member": "q = 0", "note": "[Zr(OH)₄(H₂O)₂] + C₂H₅NO₂ ⇌ [Zr(C₂H₄NO₂)(OH)₃(H₂O)] + 2 H₂O.", "ωB97M-V": 6.9, "PBE0-D3(BJ)": 7.3, "r²SCAN-D4": 5.8, "LC-ωPBE-D3(BJ)": 7.8, "CCSD(T)": 7.4}], "agreement": {"margin": 0.5, "all methods": {"on_each_member's_sign": {"agree": 2, "disagree": 0}, "on_each_pair's_order": {"agree": 0, "disagree": 1}}, "PBE0-D3(BJ) against ωB97M-V": {"on_each_member's_sign": {"agree": 2, "disagree": 0}, "on_each_pair's_order": {"agree": 0, "disagree": 0, "too_close_to_tell": 1}, "mean_difference": 0.1, "mean_absolute_difference_as_percent_of_the_mean_size": 4.3, "mean_absolute_difference_in_changes_between_members_as_percent_of_their_mean_size": null}, "r²SCAN-D4 against ωB97M-V": {"on_each_member's_sign": {"agree": 2, "disagree": 0}, "on_each_pair's_order": {"agree": 0, "disagree": 0, "too_close_to_tell": 1}, "mean_difference": -0.7, "mean_absolute_difference_as_percent_of_the_mean_size": 10.1, "mean_absolute_difference_in_changes_between_members_as_percent_of_their_mean_size": null}, "LC-ωPBE-D3(BJ) against ωB97M-V": {"on_each_member's_sign": {"agree": 2, "disagree": 0}, "on_each_pair's_order": {"agree": 0, "disagree": 0, "too_close_to_tell": 1}, "mean_difference": 0.65, "mean_absolute_difference_as_percent_of_the_mean_size": 9.4, "mean_absolute_difference_in_changes_between_members_as_percent_of_their_mean_size": null}, "CCSD(T) against ωB97M-V": {"on_each_member's_sign": {"agree": 2, "disagree": 0}, "on_each_pair's_order": {"agree": 0, "disagree": 0, "too_close_to_tell": 1}, "mean_difference": 0.6, "mean_absolute_difference_as_percent_of_the_mean_size": 8.7, "mean_absolute_difference_in_changes_between_members_as_percent_of_their_mean_size": null}}}, {"quantity": "the product's shortest bond from the centre to that ligand, in Å", "methods_and_checks": ["B3LYP-D4 in C-PCM water, with no outer waters. Each species' form was chosen by ωB97M-V, allowing for outer waters, and so needn't be its lowest without them, or in another method."], "members": [{"member": "q = +2", "note": "In [Zr(C₂H₅NO₂)(OH)₂(H₂O)₄]²⁺.", "B3LYP-D4": 2.284}, {"member": "q = 0", "note": "In [Zr(C₂H₄NO₂)(OH)₃(H₂O)].", "B3LYP-D4": 2.161}]}]}